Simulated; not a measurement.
{"formula": "Fe2Pt3Cu2", "space_group": "Cmmm", "property": "electric field gradients and quadrupole couplings", "method": {"name": "r²SCAN", "program": "dft", "known_error": "These runs use the DFT code's usual PAW data, as the ground state did."}, "notes": ["The gradients are for atoms at rest. Vzz is the tensor's principal value of largest size. A coupling is the size of eQVzz/h, for the isotope's tabulated quadrupole moment Q (Stone, IAEA, INDC(NDS)-0833, 2021). A site's number counts its element's sites in the structure's order.", "Spin–orbit coupling is left out, which can move the gradients at and beside Pt. In our tests it moved some heavy elements' by next to nothing, and Bi's in Bi₂Se₃ by over half.", "The gradients are those of the magnetic state, whose order, uneven filling of the orbitals or slight distortion can give a site a gradient or an asymmetry that the structure's symmetry forbids. Where it makes a site's atoms differ, the largest is given. An NQR line leaves out the hyperfine field of that order, which would split it.", "The remaining notes are on the crystal's structure and ground state.", "r²SCAN puts the magnetic metals Cr, Fe and Co too low in energy beside many of their compounds, so one that has been made can seem unstable, most of all where that element is among its competing phases.", "r²SCAN can give a metal moments that are too large, or that the real one lacks, and can choose the wrong order."], "caution": "Some of these results are doubtful; see the notes after them.", "structure": {"cell": {"a": 3.883, "b": 17.946, "c": 2.715}, "sites": [["Fe", "4i", 0, 0.0726, 0], ["Pt", "2c", 0.5, 0, 0.5], ["Pt", "4j", 0, 0.3495, 0.5], ["Cu", "4i", 0, 0.2138, 0]], "relaxed_in": "r²SCAN", "starting_structure": "a calculated one from the Alexandria database"}, "values": {"sites": {"Fe": {"Vzz_1e21_V_per_m2": 3.95, "asymmetry": 0.54}, "Pt1": {"Vzz_1e21_V_per_m2": -8.52, "asymmetry": 0.67, "Vzz_axis": "along c (towards a neighbouring Pt)"}, "Pt2": {"Vzz_1e21_V_per_m2": -19.3, "asymmetry": 0.27, "Vzz_axis": "along c (towards a neighbouring Pt)"}, "Cu": {"Vzz_1e21_V_per_m2": -1.71, "asymmetry": 0.21, "isotope": "63Cu", "quadrupole_coupling_size_MHz": 9.1, "highest_NQR_line_MHz": 4.58}}}, "ground_state": {"method": "r²SCAN", "program": "dft", "energy_above_hull_meV_per_atom": 90, "magnetic_order": "ferromagnetic"}, "notes_on_the_results": {"notes": ["By Löwdin's projections in the DFT code, Pt1's d orbitals hold 9.06 electrons, and dxy + dx²−y² − (dxz + dyz)/2 − dz² is +0.01, with z along the axis of Vzz; Pt2's d orbitals hold 9.13 electrons, and dxy + dx²−y² − (dxz + dyz)/2 − dz² is +0.04, with z along the axis of Vzz. These counts move charge from anions to cations, so they compare only between sites with like neighbours, and to about 0.03 electron. A positive imbalance makes Vzz more positive, but uneven p orbitals, which aren't counted, often outweigh it.", "The gradient at Pt1 and Pt2 is what is left of large parts that cancel.", "At Fe and Cu, a coarser mesh of k-points may change the gradient by up to a quarter, or by 0.04 × 10²¹ V/m² where it is small.", "We haven't compared a gradient at Pt1 and Pt2 with measurement, so the known error doesn't cover it."]}, "run_times": {"this_property": ["r²SCAN single point with electric field gradients (7 atoms, 4,410 k-points, spin-polarised): 2.2 min on 16 vCPUs (Intel Xeon).", "r²SCAN single point with electric field gradients on a coarser k-mesh as a check (7 atoms, 2,052 k-points, spin-polarised): 31 s on 16 vCPUs (Intel Xeon).", "r²SCAN single point (7 atoms, 960 k-points, spin-polarised): 66 s on 16 vCPUs (Intel Xeon).", "Together these used 61 vCPU-minutes."]}}